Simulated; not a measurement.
{"formula": "NaFe2F6", "space_group": "P4_2nm", "property": "magnetic ground state among collinear orders", "method": {"name": "r²SCAN+U (U = 2.5 eV on Fe)", "program": "dft", "known_error": "On oxides and halides with a U in our tests, it told rightly whether a magnet has a net moment or is an antiferromagnet in 158 of 184, missed measured ordered moments by 0.3 μB on average, and gave an order to 10 of 11 that really have none. Its competing phases and elements may have used any of our builds. Put on one zero, their energies agreed within 0.13 meV per atom in nine of ten, but about one magnetic run in fifty ended in another state."}, "notes": ["The moments are spins alone, and a site's is that within a sphere whose radius is about 0.4 of its atom's shortest bond.", "A label such as Fe2 counts that element's sites, in the structure's order.", "In our tests on five chlorides and bromides, the gap in r²SCAN with a U was up to 1.5 eV too narrow. We have tested no fluoride, whose gap may be several eV too narrow.", "With a U, an order of the d orbitals can distort a crystal far more than it really does."], "caution": "Some of these results are doubtful; see the notes after them.", "values": {"magnetic_order": "ferrimagnetic", "kind_of_order_is_decided_in_this_method": true, "net_moment_μB_per_formula_unit": 1.0, "magnetisation_T": 0.1, "site_moments_μB": {"Fe2": 4.08, "Fe1": -3.46, "F1": 0.06, "F3": 0.07, "F2": 0.04}, "list_of_orders_from_another_structure_or_filling": [{"order": "spins opposed in none of the Fe–Fe pairs at 3.24 Å, all at 3.75 Å and none at 6.40 Å", "energy_meV_per_magnetic_atom": -34}, {"order": "spins opposed in none of the Fe–Fe pairs at 3.24 Å, half at 3.75 Å and all at 6.40 Å", "energy_meV_per_magnetic_atom": -17.5}, {"order": "spins opposed in none of the Fe–Fe pairs at 3.24 Å, half at 3.75 Å and none at 6.40 Å", "energy_meV_per_magnetic_atom": -17.5}, {"order": "spins opposed in all of the Fe–Fe pairs at 3.24 Å, half at 3.75 Å and none at 6.40 Å", "energy_meV_per_magnetic_atom": -16.5}, {"order": "the ground state's order (spins opposed in all of the Fe–Fe pairs at 3.24 Å, all at 3.75 Å and all at 6.40 Å)", "energy_meV_per_magnetic_atom": -9.9}, {"order": "parallel spins", "energy_meV_per_magnetic_atom": 0}]}, "structure": {"cell": {"a": 4.818, "c": 9.644}, "sites": [["Na", "2a", 0, 0, 0], ["Fe", "2a", 0, 0, 0.3317], ["Fe", "2a", 0, 0, 0.6662], ["F", "4c", 0.1809, 0.1809, 0.5092], ["F", "4c", 0.2034, 0.2034, 0.8116], ["F", "4c", 0.2168, 0.2168, 0.1755]], "relaxed_in": "r²SCAN+U (U = 2.5 eV on Fe)", "starting_structure": "a guess, made by putting other elements into another crystal's structure, and relaxing or resizing it with learned potentials"}, "ground_state": {"method": "r²SCAN+U", "program": "dft", "energy_above_hull_meV_per_atom": 2}, "notes_on_the_results": {"notes": ["By their coarse meshes of k-points, the list's energies can be several meV off.", "The runs in the list of orders had another structure, spin state or filling of the orbitals than the ground state, so their energies don't measure the coupling of its spins.", "The crystal's relaxation began in space group P4_2/mnm with 18 atoms in the primitive cell, and didn't keep that symmetry.", "Spins are opposed in all of the Fe1–Fe2 pairs at 3.23 Å and in all at 3.76 Å. The pairs that F bridges at over 140° are Fe–F–Fe at 3.76 Å (140°), all opposed.", "This is the lowest state found from 15 collinear starts. The list's distances and energies, per Fe, are from rougher runs with fewer k-points, on the structure to which parallel spins first relaxed. With the two compared states relaxed and with the full k-points, this state lies 43 meV per Fe below parallel spins. The order that is lowest in the list ends 3.5 meV per Fe above this one. The list leaves out further states, from −9.5 up. In the list, the states at −16.5 and −9.9 are metals.", "This order ends lower than in the list, after a relaxation that shifts atoms by up to 0.10 Å.", "Parallel spins gain 92 meV per Fe by a distortion that changes the crystal's symmetry, to which an opposed order led, and the comparison allows for that.", "The electrons with a U may settle in several states, and this is the lowest that a search found in this cell. The orbitals with a U have less symmetry than the starting structure, and the atoms were free to follow."]}}